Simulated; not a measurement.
{"formula": "Mg3Sb2", "space_group": "P-3m1", "property": "Seebeck coefficient against doping and temperature", "of": {"carriers": "holes"}, "method": {"name": "Boltzmann equation at a constant relaxation time, on HSE06's bands with spin–orbit coupling, as our own script fitted them to its levels and r²SCAN's", "program": "The DFT code and BoltzTraP2 26.3.1", "known_error": "In our tests on 16 doped crystals with gaps under 1 eV in r²SCAN, it missed 66 measured coefficients by 20 μV/K in the median, and nine in ten by under 70."}, "notes": ["BoltzTraP2 interpolated the bands from 357 k-points that symmetry leaves distinct, and misses further points near the edges by about 1 meV.", "Each mass is that of one parabolic band with as many holes and the same conductivity or Seebeck coefficient. Those are of the holes alone, and count the undoped crystal's own among them.", "The values without an axis are for grains of all orientations side by side.", "While one sign of carrier conducts, the coefficient depends on how the relaxation time changes with energy, and not on its length. The second set of values has scattering in proportion to the density of states, which in doped crystals missed measurements by more, nearly always falling short, and sometimes had the wrong sign.", "Doping only moves the Fermi level in the static crystal's bands, which is crude at 10²¹ per cm³. Phonon drag and polarons are left out, and whether the crystal can be so doped or so heated isn't calculated.", "The remaining notes are on the crystal's structure and ground state.", "A real form can lie above another if it is made at high pressure or temperature. DFT can also misrank two forms, as r²SCAN puts rutile above anatase, and hcp Co above bcc.", "Without spin–orbit coupling, a narrow gap in r²SCAN+rVV10 of a compound of Sb, Te, Hg or Tl can be too wide as well as too narrow.", "With spin–orbit coupling a gap in r²SCAN+rVV10 is usually too narrow, so it needn't be nearer the real one than the gap without."], "caution": "Some of these results are doubtful; see the notes after them.", "structure": {"cell": {"a": 4.554, "c": 7.216}, "sites": [["Mg", "1a", 0, 0, 0], ["Mg", "2d", "1/3", "2/3", 0.3666], ["Sb", "2d", "1/3", "2/3", 0.7721]], "relaxed_in": "r²SCAN+rVV10", "starting_structure": "a measured one from the Crystallography Open Database"}, "values": {"net_doping_per_cm3": [1e+18, 1e+19, 1e+20, 1e+21], "seebeck_coefficient_microvolt_per_K": {"300 K": [368, 185, 58, null], "600 K": [327, 274, 113, null], "900 K": [-107, 215, 161, null]}, "seebeck_coefficient_with_scattering_by_density_of_states_microvolt_per_K": {"300 K": [298, 123, 24, null], "600 K": [348, 207, 57, null], "900 K": [113, 219, 91, null]}, "seebeck_coefficient_by_axis_microvolt_per_K": {"a": {"300 K": [377, 196, 78, null], "600 K": [164, 300, 145, null], "900 K": [-300, 121, 200, null]}, "c": {"300 K": [366, 182, 51, null], "600 K": [391, 265, 99, null], "900 K": [89, 262, 141, null]}}, "conductivity_over_relaxation_time_1e18_per_ohm_m_s": {"300 K": [0.11, 0.99, 7.2, null], "600 K": [0.1, 0.82, 6.6, null], "900 K": [0.56, 0.85, 6.0, null]}, "conductivity_over_relaxation_time_by_axis_1e18_per_ohm_m_s": {"a": {"300 K": [0.033, 0.31, 2.9, null], "600 K": [0.044, 0.3, 2.9, null], "900 K": [0.43, 0.42, 2.9, null]}, "c": {"300 K": [0.25, 2.4, 16, null], "600 K": [0.22, 1.9, 14, null], "900 K": [0.84, 1.7, 12, null]}}, "undoped_seebeck_coefficient_microvolt_per_K": {"300 K": -176, "600 K": -170, "900 K": -168}, "undoped_seebeck_coefficient_with_scattering_by_density_of_states_microvolt_per_K": {"300 K": 318, "600 K": 134, "900 K": 71}, "undoped_seebeck_coefficient_by_axis_microvolt_per_K": {"a": {"300 K": -669, "600 K": -431, "900 K": -343}, "c": {"300 K": 241, "600 K": 85, "900 K": 33}}, "undoped_conductivity_over_relaxation_time_1e18_per_ohm_m_s": {"300 K": 0.00021, "600 K": 0.066, "900 K": 0.58}, "undoped_conductivity_over_relaxation_time_by_axis_1e18_per_ohm_m_s": {"a": {"300 K": 0.00015, "600 K": 0.049, "900 K": 0.46}, "c": {"300 K": 0.00034, "600 K": 0.1, "900 K": 0.81}}, "undoped_carriers_of_each_sign_per_cm3": {"300 K": 860000000000000.0, "600 K": 3.1e+17, "900 K": 3.1e+18}, "fermi_level_below_the_valence_band_top_eV": {"300 K": [-0.04, 0.03, 0.16, null], "600 K": [-0.15, -0.03, 0.14, null], "900 K": [-0.19, -0.1, 0.11, null]}, "conductivity_mass_in_electron_masses": {"300 K": [0.27, 0.28, 0.39, null], "600 K": [0.33, 0.34, 0.43, null], "900 K": [0.4, 0.41, 0.47, null]}, "seebeck_mass_in_electron_masses": {"300 K": [0.38, 0.39, 0.43, null], "600 K": [0.41, 0.42, 0.45, null], "900 K": [0.45, 0.45, 0.49, null]}, "highest_power_factor_over_relaxation_time_1e10_W_per_m_K2_s": {"300 K": 3.6, "600 K": 9.2, "900 K": 21}, "doping_at_that_power_factor_per_cm3": {"300 K": 2e+19, "600 K": 9e+20, "900 K": 1e+21}, "seebeck_coefficient_at_that_power_factor_microvolt_per_K": {"300 K": 138, "600 K": 51, "900 K": 76}, "with_a_coefficient_of_at_least_100_microvolt_per_K": {"highest_power_factor_over_relaxation_time_1e10_W_per_m_K2_s": {"600 K": 8.8, "900 K": 17}, "doping_at_that_power_factor_per_cm3": {"600 K": 5e+19, "900 K": 4e+20}, "seebeck_coefficient_at_that_power_factor_microvolt_per_K": {"600 K": 150, "900 K": 100}}, "gap_of_these_bands_eV": 0.48}, "ground_state": {"method": "r²SCAN+rVV10", "program": "dft", "energy_above_hull_meV_per_atom": 7, "magnetic_order": "none"}, "notes_on_the_results": {"notes": ["The bands are r²SCAN's, corrected by a fit to HSE06's own levels at 44 k-points. Near the edges the fit misses a point that is left out of it by about 2 meV, on average.", "The bands have a gap of 0.48 eV, against a gap of 0.48 eV in r²SCAN with spin–orbit coupling.", "Within 0.3 eV of their top, the valence bands have maxima at Γ (one valley).", "The undoped crystal's own electrons and holes change the coefficient by 10 μV/K or more up to 10¹⁸ per cm³ at 600 K and up to 10¹⁹ at 900 K, and the second set's often at heavier doping and lower temperature too. Those values, of which some even have their sign reversed, hang on the gap, and on giving electrons and holes the same relaxation time.", "The undoped values hang on the gap, and the coefficient above all on the assumption that electrons and holes have the same relaxation time. At 300, 600 and 900 K the two sets disagree even in its sign, so the bands alone don't settle it. At 300 K they hold only for a perfect crystal, since a real one's defects can outnumber so few carriers.", "A null Seebeck coefficient at one doping is where the Fermi level would lie over 0.5 eV beyond the gap, which wasn't calculated.", "The highest power factor is sought among the dopings of 10¹⁷ to 10²¹ per cm³ that give the coefficient the carriers' own sign, and leave the Fermi level within 0.5 eV of the gap. At 600 and 900 K it is still rising at one of those limits. At 600 and 900 K its coefficient is under 100 μV/K in size, so the carriers' own conduction of heat would leave a poor thermoelectric.", "The remaining notes are on the crystal's structure and ground state.", "The crystal lies 7 meV per atom above another structure of this formula, one from the Materials Project in space group Ia-3."]}, "run_times": {"this_property": ["r²SCAN single point, 2 runs (5 atoms): 3 s (100 k-points) and 4 s (320 k-points) on 4 vCPUs (AMD EPYC).", "r²SCAN single point with band energies, 3 runs (5 atoms, 240 k-points): from 4 s (bands at 12 k-points) to 7 s (bands at 118 k-points) on 4 vCPUs (AMD EPYC), summing to 17 s.", "r²SCAN+SOC single point with band energies, 4 runs (5 atoms, 196 k-points): from 6 s (bands at 40 k-points) to 16 s (bands at 145 k-points) on 16 vCPUs, summing to 40 s.", "r²SCAN+SOC single point with band energies, 2 runs (5 atoms, 196 k-points): 9 s (bands at 12 k-points) and 25 s (bands at 21 k-points) on 4 vCPUs (Intel Xeon).", "Gaussian-process model of a hybrid's correction to the bands, 3 runs: 2 to 4 s each on 4 vCPUs (AMD EPYC), summing to 8 s.", "HSE06+SOC single point with band energies, 2 runs (5 atoms, 75 k-points, light settings): 46 s (bands at 18 k-points) and 52 s (bands at 14 k-points) on 16 vCPUs (AMD EPYC).", "BoltzTraP2, band interpolation and Boltzmann transport (5 atoms, 6 bands, 357 irreducible k-points): 28 s on 4 vCPUs (AMD EPYC).", "BoltzTraP2, band interpolation and search for valleys (5 atoms, 6 bands, 357 irreducible k-points): 23 s on 4 vCPUs (AMD EPYC).", "Together these used 45 vCPU-minutes."]}}